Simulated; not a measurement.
{"material": "amorphous La₀.₅Si₀.₅O₁.₅N₀.₁₇ on Si", "family": "amorphous insulators on silicon, germanium and other cubic channels", "design": {"channel": "Si", "host": "La", "guest": "Si", "share": 0.5, "nitrogen": 0.1}, "what": "one periodic stack of amorphous La₀.₅Si₀.₅O₁.₅N₀.₁₇ and Si(001), with two interfaces", "formula": "La21N9O76Si109", "method": "A stack is periodic, with two abrupt interfaces on Si(001), and has no native oxide, interlayer, hydrogen or fixed charge. The insulator has just enough extra anions to take the electrons of the faces' cut bonds. The insulator was melted and quenched between the faces by the learned potential PET-MAD, with every mass set to 25 u, under restraints that keep the channel whole, its back bonds free of anions, the anions apart and the film unpolarised. Then r²SCAN relaxed it for up to about eight steps at one k-point, with the channel's inner planes held, and lined up the two sides by the potentials at their atoms. The insulator's edges are medians over 6 cells of the glass alone, which PET-MAD quenched and r²SCAN relaxed. They are from PBE0 with 1/ε∞ of exact exchange, in one snapshot of PET-MAD's zero-point and 300 K vibrations. The channel's edges are HSE06's at r²SCAN's lattice, with the valence edge raised as spin–orbit coupling raises r²SCAN's. The code is our DFT code, but for the channel's lattice and spin–orbit shift and the glass's ε∞, which are VASP's.", "check_against_measurements": {"summary": "This method failed its check, against internal photoemission from one group on 12 channels and photoemission from seven groups on silicon. Between channels, a change in the insulator's conduction edge over the channel's valence edge was 0.68 eV off (root mean square), where 0.5 was allowed and predicting no change gives 0.70. A change of insulator was 0.69 eV off for electrons, against 0.64, and 0.87 for holes, against 0.92. Without silica, both were about twice as far off as predicting no change. Against internal photoemission, the conduction edges of insulators other than silica lay 0.5 eV too low on silicon, on average, and 0.5 eV too high on germanium. Barriers for holes were 0.7 eV too high on average, and Al₂O₃'s and HfO₂'s on silicon 0.9 to 2.3 eV too high. Nine of the alloy channels weren't compared, SiGe among them. The channel's gap, which the barrier for electrons subtracts, is unchecked, as are the density, the permittivity and the bonds.", "properties": {}}, "caveats": ["The potential feels no long-range field, and it sets where the ions near the interface end up, and so the interface's dipole. Melting eight pairs again in r²SCAN moved their mean barriers by up to 0.7 eV, and the standard errors leave that out.", "A stack has a gap if r²SCAN gives it over 0.3 eV at its one k-point. The others are averaged in, and the mean is unsound if they are the majority.", "By our own rule, a cell is partly crystallised if its cations' strongest Bragg peak is over half a perfect crystal's. Glassy ones have 0.15 to 0.4 of it, and some lie between.", "The hybrid's gaps of these glasses can miss those of real films by about 2 eV either way. Silica's is 9.9 eV against a measured 8.9 (Afanas'ev and Stesmans, 2000)."], "against_photoemission": "This very pair wasn't compared. In the check's AlLaO₃ on Si, the insulator's conduction edge over the channel's valence edge is within 0.1 eV of one group's measured value, and the barrier for holes is 0.36 eV above what follows from that group's gap of the insulator. In the check's Si₀.₆Hf₀.₄O₂ on Si, the insulator's conduction edge over the channel's valence edge is 0.28 eV above one group's measured value, and the barrier for holes is 1.22 eV above one group's measured value. In the check's LaLuO₃ on Si, the insulator's conduction edge over the channel's valence edge is 0.12 eV below one group's measured value, and the barrier for holes is 0.21 eV above what follows from that group's gap of the insulator. In the check's LaScO₃ on Si, the insulator's conduction edge over the channel's valence edge is 0.18 eV below one group's measured value, and the barrier for holes is within 0.1 eV of what follows from that group's gap of the insulator. In the check's SiO₂ on Si, the insulator's conduction edge over the channel's valence edge is 0.11 eV below the median of 3 series of measurements (whose values span 0.2 eV), and the barrier for holes is 1.13 eV above the median of 5 series of measurements (whose values span 0.5 eV). Nitrogen moves the valence edge, and this design may miss by another amount.", "this_stack": {"electron_barrier_ev": 2.446, "hole_barrier_ev": 2.152, "r2scan_gap_at_one_k_point_ev": 0.392}, "mean_of_all_stacks": {"electron_barrier_ev": 2.485, "hole_barrier_ev": 2.115, "percent_with_a_gap": 70.0}, "partly_crystallised": false, "strongest_bragg_peak_of_the_cations": 0.213, "mean_atom_of_the_channel_faces": {"bonds_to_insulator_anions": 1.938, "bonds_to_insulator_cations": 0.0, "bonds_along_the_face": 0.0, "share_with_under_four_bonds": 0.062}, "largest_force_left_ev_angstrom": 0.095, "quench_ps": 14.1, "structure_from_learned_potential": {"lattice_angstrom": [[10.88, 0.0, 0.0], [0.0, 10.88, 0.0], [0.0, 0.0, 30.79]], "sites_fractional": [["Si", 0.9777, 0.9923, 0.4388], ["Si", 0.2676, 0.2786, 0.4479], ["Si", 0.0162, 0.5291, 0.4439], ["Si", 0.2378, 0.722, 0.4477], ["Si", 0.5264, 0.0073, 0.4372], ["Si", 0.7316, 0.2199, 0.4479], ["Si", 0.4796, 0.4642, 0.4411], ["Si", 0.7625, 0.7806, 0.4348], ["Si", 0.1241, 0.3793, 0.401], ["Si", 0.3713, 0.1273, 0.402], ["Si", 0.132, 0.8738, 0.4026], ["Si", 0.3748, 0.6172, 0.3995], ["Si", 0.6261, 0.3611, 0.3987], ["Si", 0.8706, 0.1321, 0.3955], ["Si", 0.625, 0.8774, 0.3887], ["Si", 0.8753, 0.628, 0.3976], ["Si", 0.0021, 0.2551, 0.3545], ["Si", 0.2515, 0.9997, 0.356], ["Si", 0.004, 0.7533, 0.3545], ["Si", 0.2473, 0.4996, 0.354], ["Si", 0.4964, 0.2457, 0.354], ["Si", 0.7541, 0.0046, 0.3501], ["Si", 0.4941, 0.7442, 0.3529], ["Si", 0.7491, 0.4964, 0.3554], ["Si", 0.125, 0.125, 0.3092], ["Si", 0.375, 0.375, 0.3092], ["Si", 0.125, 0.625, 0.3092], ["Si", 0.375, 0.875, 0.3092], ["Si", 0.625, 0.125, 0.3092], ["Si", 0.875, 0.375, 0.3092], ["Si", 0.625, 0.625, 0.3092], ["Si", 0.875, 0.875, 0.3092], ["Si", 0.0, 0.0, 0.265], ["Si", 0.25, 0.25, 0.265], ["Si", 0.0, 0.5, 0.265], ["Si", 0.25, 0.75, 0.265], ["Si", 0.5, 0.0, 0.265], ["Si", 0.75, 0.25, 0.265], ["Si", 0.5, 0.5, 0.265], ["Si", 0.75, 0.75, 0.265], ["Si", 0.125, 0.375, 0.2208], ["Si", 0.375, 0.125, 0.2208], ["Si", 0.125, 0.875, 0.2208], ["Si", 0.375, 0.625, 0.2208], ["Si", 0.625, 0.375, 0.2208], ["Si", 0.875, 0.125, 0.2208], ["Si", 0.625, 0.875, 0.2208], ["Si", 0.875, 0.625, 0.2208], ["Si", 0.0, 0.25, 0.1767], ["Si", 0.25, 0.0, 0.1767], ["Si", 0.0, 0.75, 0.1767], ["Si", 0.25, 0.5, 0.1767], ["Si", 0.5, 0.25, 0.1767], ["Si", 0.75, 0.0, 0.1767], ["Si", 0.5, 0.75, 0.1767], ["Si", 0.75, 0.5, 0.1767], ["Si", 0.125, 0.125, 0.1325], ["Si", 0.375, 0.375, 0.1325], ["Si", 0.125, 0.625, 0.1325], ["Si", 0.375, 0.875, 0.1325], ["Si", 0.625, 0.125, 0.1325], ["Si", 0.875, 0.375, 0.1325], ["Si", 0.625, 0.625, 0.1325], ["Si", 0.875, 0.875, 0.1325], ["Si", 0.0039, 0.9962, 0.0866], ["Si", 0.2566, 0.2424, 0.0879], ["Si", 0.9963, 0.5039, 0.09], ["Si", 0.25, 0.7509, 0.0886], ["Si", 0.4961, 0.0012, 0.089], ["Si", 0.7513, 0.249, 0.0889], ["Si", 0.5045, 0.4966, 0.0868], ["Si", 0.7503, 0.7489, 0.0873], ["Si", 0.1243, 0.3731, 0.0511], ["Si", 0.3749, 0.1151, 0.0399], ["Si", 0.1328, 0.8738, 0.0406], ["Si", 0.3791, 0.6289, 0.0458], ["Si", 0.6303, 0.3684, 0.0415], ["Si", 0.873, 0.1208, 0.045], ["Si", 0.6199, 0.8755, 0.0465], ["Si", 0.8755, 0.6239, 0.0418], ["Si", 0.988, 0.2659, 0.0071], ["Si", 0.2778, 0.9645, 0.9912], ["Si", 0.0278, 0.726, 0.999], ["Si", 0.2318, 0.513, 0.0093], ["Si", 0.5273, 0.2182, 0.9988], ["Si", 0.731, 0.0096, 0.0024], ["Si", 0.4849, 0.7693, 0.9996], ["Si", 0.7782, 0.4722, 0.9971], ["O", 0.635, 0.2731, 0.7409], ["O", 0.5281, 0.8055, 0.6978], ["O", 0.6329, 0.1149, 0.9854], ["O", 0.5171, 0.7129, 0.5322], ["O", 0.8348, 0.2926, 0.6882], ["O", 0.64, 0.5534, 0.8383], ["Si", 0.537, 0.8241, 0.7519], ["O", 0.7855, 0.9294, 0.9635], ["O", 0.4227, 0.4525, 0.8976], ["La", 0.8372, 0.12, 0.6363], ["La", 0.52, 0.4681, 0.7626], ["O", 0.4073, 0.4697, 0.7049], ["La", 0.9108, 0.4563, 0.6408], ["O", 0.7041, 0.7719, 0.4818], ["O", 0.2207, 0.0134, 0.9449], ["O", 0.1299, 0.6208, 0.4601], ["Si", 0.5826, 0.5764, 0.5259], ["O", 0.8164, 0.4163, 0.858], ["O", 0.2997, 0.7664, 0.495], ["O", 0.7541, 0.5179, 0.9476], ["La", 0.2082, 0.4107, 0.7282], ["O", 0.7715, 0.1776, 0.891], ["O", 0.5509, 0.694, 0.9602], ["La", 0.8584, 0.8711, 0.7964], ["O", 0.3534, 0.3831, 0.6243], ["O", 0.4211, 0.9199, 0.5534], ["N", 0.4766, 0.2039, 0.8461], ["O", 0.0703, 0.9657, 0.8123], ["O", 0.058, 0.2031, 0.7814], ["Si", 0.8305, 0.7468, 0.6375], ["O", 0.1966, 0.2376, 0.4923], ["O", 0.6168, 0.981, 0.8861], ["O", 0.5605, 0.5416, 0.4757], ["O", 0.6765, 0.4839, 0.7081], ["O", 0.7071, 0.7754, 0.8337], ["La", 0.4279, 0.2068, 0.6641], ["O", 0.7508, 0.8629, 0.6621], ["Si", 0.1367, 0.0804, 0.7873], ["O", 0.2533, 0.3522, 0.8328], ["O", 0.4293, 0.9214, 0.7659], ["O", 0.632, 0.1004, 0.4567], ["Si", 0.7934, 0.554, 0.8404], ["O", 0.1644, 0.0224, 0.7392], ["La", 0.3114, 0.8275, 0.6495], ["La", 0.9352, 0.2475, 0.8393], ["O", 0.4597, 0.1352, 0.5919], ["O", 0.617, 0.316, 0.654], ["O", 0.5054, 0.7318, 0.8713], ["La", 0.0702, 0.7047, 0.5765], ["O", 0.9367, 0.4792, 0.4867], ["Si", 0.3494, 0.2417, 0.8175], ["N", 0.0243, 0.5501, 0.7282], ["La", 0.8171, 0.9045, 0.5269], ["O", 0.2625, 0.253, 0.9161], ["La", 0.7168, 0.7794, 0.9178], ["Si", 0.1722, 0.0863, 0.6897], ["O", 0.2647, 0.1113, 0.8152], ["La", 0.0744, 0.9138, 0.8958], ["Si", 0.198, 0.4922, 0.8331], ["Si", 0.2593, 0.5032, 0.6185], ["O", 0.8977, 0.3752, 0.9864], ["O", 0.9389, 0.7067, 0.5155], ["La", 0.3532, 0.6697, 0.9143], ["O", 0.6616, 0.0109, 0.5666], ["La", 0.9798, 0.53, 0.9222], ["O", 0.2754, 0.5694, 0.7972], ["Si", 0.6104, 0.9109, 0.6705], ["O", 0.3859, 0.2757, 0.7675], ["La", 0.5446, 0.5292, 0.6399], ["Si", 0.0954, 0.0363, 0.6027], ["Si", 0.5823, 0.6975, 0.8287], ["Si", 0.1152, 0.2272, 0.9187], ["La", 0.619, 0.3408, 0.8926], ["N", 0.0537, 0.0604, 0.6562], ["O", 0.6683, 0.8948, 0.7575], ["O", 0.066, 0.2042, 0.9676], ["Si", 0.5211, 0.0026, 0.5817], ["O", 0.1288, 0.6093, 0.9866], ["O", 0.7315, 0.5702, 0.5323], ["N", 0.3818, 0.8595, 0.972], ["N", 0.3819, 0.3698, 0.4672], ["O", 0.212, 0.4844, 0.5687], ["O", 0.4782, 0.9092, 0.4735], ["La", 0.0049, 0.2231, 0.5328], ["N", 0.4815, 0.2717, 0.9503], ["O", 0.033, 0.7216, 0.7948], ["O", 0.8567, 0.9395, 0.8745], ["O", 0.7585, 0.0721, 0.8172], ["O", 0.0564, 0.4758, 0.8116], ["O", 0.2675, 0.8498, 0.8675], ["O", 0.96, 0.0382, 0.5767], ["O", 0.1801, 0.5633, 0.8788], ["O", 0.5214, 0.483, 0.5604], ["O", 0.0426, 0.3446, 0.899], ["O", 0.9886, 0.0402, 0.4882], ["Si", 0.8782, 0.5733, 0.5252], ["O", 0.8443, 0.5743, 0.7913], ["La", 0.2458, 0.7935, 0.7889], ["O", 0.3472, 0.6279, 0.6216], ["Si", 0.3634, 0.3568, 0.9324], ["N", 0.9719, 0.702, 0.6548], ["O", 0.2125, 0.23, 0.6936], ["O", 0.7411, 0.6267, 0.6352], ["O", 0.9889, 0.7558, 0.9486], ["O", 0.8721, 0.8842, 0.4435], ["Si", 0.4323, 0.8229, 0.5131], ["La", 0.5736, 0.0977, 0.7748], ["La", 0.4021, 0.0305, 0.8927], ["O", 0.5239, 0.9109, 0.6262], ["O", 0.8976, 0.28, 0.5976], ["O", 0.1671, 0.1514, 0.579], ["O", 0.2886, 0.4501, 0.9652], ["O", 0.1613, 0.8994, 0.5977], ["N", 0.143, 0.5213, 0.6549], ["N", 0.5141, 0.6946, 0.7801], ["La", 0.3455, 0.3161, 0.5482], ["O", 0.3034, 0.0275, 0.6718], ["O", 0.0718, 0.1229, 0.885], ["Si", 0.7451, 0.0433, 0.8707], ["O", 0.6049, 0.0495, 0.6886], ["Si", 0.9926, 0.5839, 0.7791], ["Si", 0.6973, 0.3385, 0.6987], ["Si", 0.0813, 0.6401, 0.6874], ["O", 0.1898, 0.7347, 0.7057], ["O", 0.9425, 0.5291, 0.5699], ["O", 0.8622, 0.8006, 0.5898], ["O", 0.8622, 0.6441, 0.8745]]}, "structure_after_r2scan": {"lattice_angstrom": [[10.88, 0.0, 0.0], [0.0, 10.88, 0.0], [0.0, 0.0, 30.79]], "sites_fractional": [["Si", 0.9768, 0.9975, 0.4392], ["Si", 0.2679, 0.2805, 0.4476], ["Si", 0.0162, 0.5284, 0.4436], ["Si", 0.2371, 0.7219, 0.447], ["Si", 0.5259, 0.0072, 0.4367], ["Si", 0.7284, 0.2214, 0.454], ["Si", 0.4848, 0.4641, 0.4395], ["Si", 0.7642, 0.7835, 0.4358], ["Si", 0.1228, 0.3788, 0.4003], ["Si", 0.3712, 0.127, 0.4017], ["Si", 0.1315, 0.8762, 0.4019], ["Si", 0.3767, 0.6197, 0.3984], ["Si", 0.6349, 0.3549, 0.3975], ["Si", 0.8654, 0.1396, 0.3961], ["Si", 0.6271, 0.8788, 0.3886], ["Si", 0.8741, 0.6279, 0.3978], ["Si", 0.0012, 0.2543, 0.3542], ["Si", 0.2521, 0.0002, 0.3556], ["Si", 0.0034, 0.7532, 0.3551], ["Si", 0.2481, 0.4998, 0.3543], ["Si", 0.497, 0.2462, 0.3544], ["Si", 0.7558, 0.0071, 0.3509], ["Si", 0.4962, 0.7463, 0.3526], ["Si", 0.7491, 0.4967, 0.355], ["Si", 0.125, 0.125, 0.3092], ["Si", 0.375, 0.375, 0.3092], ["Si", 0.125, 0.625, 0.3092], ["Si", 0.375, 0.875, 0.3092], ["Si", 0.625, 0.125, 0.3092], ["Si", 0.875, 0.375, 0.3092], ["Si", 0.625, 0.625, 0.3092], ["Si", 0.875, 0.875, 0.3092], ["Si", 0.0, 0.0, 0.265], ["Si", 0.25, 0.25, 0.265], ["Si", 0.0, 0.5, 0.265], ["Si", 0.25, 0.75, 0.265], ["Si", 0.5, 0.0, 0.265], ["Si", 0.75, 0.25, 0.265], ["Si", 0.5, 0.5, 0.265], ["Si", 0.75, 0.75, 0.265], ["Si", 0.125, 0.375, 0.2208], ["Si", 0.375, 0.125, 0.2208], ["Si", 0.125, 0.875, 0.2208], ["Si", 0.375, 0.625, 0.2208], ["Si", 0.625, 0.375, 0.2208], ["Si", 0.875, 0.125, 0.2208], ["Si", 0.625, 0.875, 0.2208], ["Si", 0.875, 0.625, 0.2208], ["Si", 0.0, 0.25, 0.1767], ["Si", 0.25, 0.0, 0.1767], ["Si", 0.0, 0.75, 0.1767], ["Si", 0.25, 0.5, 0.1767], ["Si", 0.5, 0.25, 0.1767], ["Si", 0.75, 0.0, 0.1767], ["Si", 0.5, 0.75, 0.1767], ["Si", 0.75, 0.5, 0.1767], ["Si", 0.125, 0.125, 0.1325], ["Si", 0.375, 0.375, 0.1325], ["Si", 0.125, 0.625, 0.1325], ["Si", 0.375, 0.875, 0.1325], ["Si", 0.625, 0.125, 0.1325], ["Si", 0.875, 0.375, 0.1325], ["Si", 0.625, 0.625, 0.1325], ["Si", 0.875, 0.875, 0.1325], ["Si", 0.0018, 0.9985, 0.0872], ["Si", 0.2555, 0.2437, 0.0883], ["Si", 0.9944, 0.5056, 0.0898], ["Si", 0.2495, 0.752, 0.0889], ["Si", 0.4957, 0.0018, 0.089], ["Si", 0.7503, 0.2499, 0.0889], ["Si", 0.503, 0.4978, 0.0873], ["Si", 0.7503, 0.7492, 0.0874], ["Si", 0.1239, 0.3754, 0.0515], ["Si", 0.3716, 0.116, 0.0401], ["Si", 0.1305, 0.8773, 0.0417], ["Si", 0.3806, 0.6316, 0.046], ["Si", 0.6271, 0.3699, 0.0419], ["Si", 0.8724, 0.1227, 0.0449], ["Si", 0.6206, 0.8761, 0.0469], ["Si", 0.8738, 0.6258, 0.0406], ["Si", 0.9873, 0.2695, 0.0079], ["Si", 0.2746, 0.9652, 0.9922], ["Si", 0.0285, 0.7306, 0.9992], ["Si", 0.2308, 0.5176, 0.0107], ["Si", 0.5243, 0.2194, 0.9995], ["Si", 0.7291, 0.012, 0.0028], ["Si", 0.486, 0.7721, 0.9998], ["Si", 0.7747, 0.4708, 0.9973], ["O", 0.6114, 0.2689, 0.7354], ["O", 0.5319, 0.8165, 0.6964], ["O", 0.6278, 0.1148, 0.9861], ["O", 0.5153, 0.7093, 0.5297], ["O", 0.8316, 0.2847, 0.6916], ["O", 0.636, 0.5669, 0.8359], ["Si", 0.5384, 0.8388, 0.7504], ["O", 0.7829, 0.9355, 0.9628], ["O", 0.4241, 0.4612, 0.9004], ["La", 0.8453, 0.1157, 0.6398], ["La", 0.5223, 0.4799, 0.7612], ["O", 0.4094, 0.4855, 0.7038], ["La", 0.9071, 0.4561, 0.6427], ["O", 0.7064, 0.7779, 0.4828], ["O", 0.2189, 0.0171, 0.9462], ["O", 0.1312, 0.6192, 0.4584], ["Si", 0.5854, 0.5753, 0.5238], ["O", 0.8082, 0.4217, 0.8513], ["O", 0.298, 0.7648, 0.4942], ["O", 0.7443, 0.5054, 0.9469], ["La", 0.2105, 0.4118, 0.7279], ["O", 0.7728, 0.1921, 0.8919], ["O", 0.5532, 0.7016, 0.9596], ["La", 0.8573, 0.8828, 0.7957], ["O", 0.3583, 0.3827, 0.6244], ["O", 0.4204, 0.9182, 0.5514], ["N", 0.4698, 0.2193, 0.8481], ["O", 0.0597, 0.9891, 0.8118], ["O", 0.0668, 0.2222, 0.7782], ["Si", 0.8332, 0.7445, 0.6365], ["O", 0.2, 0.2431, 0.4927], ["O", 0.6145, 0.9998, 0.885], ["O", 0.5682, 0.541, 0.4731], ["O", 0.6825, 0.481, 0.7084], ["O", 0.701, 0.7916, 0.833], ["La", 0.4385, 0.2033, 0.6627], ["O", 0.7559, 0.862, 0.6604], ["Si", 0.1374, 0.0944, 0.786], ["O", 0.2387, 0.3603, 0.8366], ["O", 0.4308, 0.9366, 0.7641], ["O", 0.6259, 0.1033, 0.4579], ["Si", 0.7892, 0.5635, 0.8377], ["O", 0.1693, 0.0285, 0.7396], ["La", 0.316, 0.8255, 0.6484], ["La", 0.9396, 0.257, 0.8371], ["O", 0.4634, 0.132, 0.59], ["O", 0.623, 0.3225, 0.6506], ["O", 0.5004, 0.7411, 0.8704], ["La", 0.0737, 0.699, 0.578], ["O", 0.9392, 0.4774, 0.4865], ["Si", 0.3411, 0.2582, 0.8197], ["N", 0.0293, 0.5533, 0.7288], ["La", 0.8263, 0.9064, 0.5277], ["O", 0.2585, 0.2634, 0.9174], ["La", 0.7082, 0.7938, 0.9152], ["Si", 0.1816, 0.0865, 0.6895], ["O", 0.2646, 0.124, 0.8146], ["La", 0.0729, 0.924, 0.895], ["Si", 0.1901, 0.5027, 0.8352], ["Si", 0.2588, 0.4982, 0.6178], ["O", 0.8965, 0.3779, 0.9876], ["O", 0.9447, 0.7038, 0.5154], ["La", 0.3471, 0.6818, 0.9137], ["O", 0.6618, 0.0067, 0.5619], ["La", 0.9762, 0.5409, 0.9225], ["O", 0.2719, 0.5779, 0.8002], ["Si", 0.6158, 0.9134, 0.6666], ["O", 0.3794, 0.303, 0.7712], ["La", 0.5438, 0.5288, 0.6385], ["Si", 0.1008, 0.0343, 0.6031], ["Si", 0.5777, 0.7112, 0.8274], ["Si", 0.1105, 0.2377, 0.9191], ["La", 0.6252, 0.3599, 0.8955], ["N", 0.0623, 0.0589, 0.6566], ["O", 0.6687, 0.911, 0.7566], ["O", 0.0644, 0.2096, 0.968], ["Si", 0.5234, 0.9992, 0.5788], ["O", 0.1296, 0.6141, 0.9873], ["O", 0.7338, 0.5707, 0.5306], ["N", 0.3789, 0.8607, 0.9742], ["N", 0.3851, 0.3708, 0.4639], ["O", 0.2114, 0.4713, 0.5683], ["O", 0.475, 0.9072, 0.4715], ["La", 0.0121, 0.2288, 0.5369], ["N", 0.4766, 0.2682, 0.9499], ["O", 0.0342, 0.7349, 0.7931], ["O", 0.8529, 0.9518, 0.8742], ["O", 0.7581, 0.0909, 0.8173], ["O", 0.0483, 0.4913, 0.814], ["O", 0.2521, 0.8422, 0.8661], ["O", 0.9647, 0.0388, 0.5777], ["O", 0.1739, 0.5696, 0.8819], ["O", 0.5231, 0.4805, 0.5577], ["O", 0.0346, 0.3541, 0.9004], ["O", 0.9872, 0.047, 0.4882], ["Si", 0.8811, 0.5718, 0.5251], ["O", 0.8423, 0.5953, 0.7896], ["La", 0.2502, 0.8003, 0.7895], ["O", 0.3431, 0.626, 0.6183], ["Si", 0.3627, 0.364, 0.9338], ["N", 0.9724, 0.6995, 0.6548], ["O", 0.2254, 0.2297, 0.6932], ["O", 0.7411, 0.6266, 0.6341], ["O", 0.9934, 0.7629, 0.9486], ["O", 0.8752, 0.8862, 0.4421], ["Si", 0.4316, 0.821, 0.5115], ["La", 0.5645, 0.1083, 0.7802], ["La", 0.4089, 0.0661, 0.8997], ["O", 0.5287, 0.9053, 0.6227], ["O", 0.9041, 0.2783, 0.6012], ["O", 0.1735, 0.1488, 0.5792], ["O", 0.2897, 0.4534, 0.9675], ["O", 0.1642, 0.8965, 0.5974], ["N", 0.1417, 0.5202, 0.6536], ["N", 0.511, 0.7096, 0.7786], ["La", 0.3537, 0.3139, 0.5479], ["O", 0.3114, 0.0244, 0.6719], ["O", 0.0727, 0.134, 0.8847], ["Si", 0.7459, 0.0593, 0.8706], ["O", 0.6196, 0.0553, 0.68], ["Si", 0.9925, 0.5964, 0.7785], ["Si", 0.6937, 0.3353, 0.6978], ["Si", 0.0842, 0.6404, 0.6869], ["O", 0.1933, 0.7361, 0.7034], ["O", 0.9415, 0.524, 0.57], ["O", 0.8684, 0.7979, 0.5893], ["O", 0.8513, 0.6483, 0.8749]]}, "definitions": "The barrier for holes is the channel's valence edge less the insulator's, and that for electrons is the insulator's conduction edge less the channel's. By our own rule, the glass's valence edge passes over one filled level for every 20 anions, which in oxides usually puts it 0.2 to 0.7 eV under the highest, and with nitrogen can put it further. Its conduction edge passes over up to as many empty levels that are spread over fewer than ten atoms.", "run_times": ["r²SCAN and HSE06 on the channel's crystal in our DFT code (8 atoms): 26 s on 16 vCPUs (Intel Xeon).", "melt, quench and vibrations of the glass with PET-MAD, 6 runs (101 atoms): 1,865 to 2,825 s each on 4 vCPUs (AMD EPYC).", "r²SCAN relaxation of the glass in our DFT code, 6 runs (101 atoms): 283 to 578 s each on 16 vCPUs (AMD EPYC, Intel Xeon).", "levels of the glass in our DFT code, once with HSE06 and twice with dielectric-dependent PBE0, 6 runs (101 atoms): 199 to 437 s each on 16 vCPUs (AMD EPYC, Intel Xeon).", "melt and quench of the insulator on the channel with PET-MAD, 10 runs (215 atoms): 561 to 1,284 s each on 16 vCPUs (AMD EPYC, Intel Xeon).", "r²SCAN relaxation of the stack in our DFT code, 10 runs (215 atoms): 144 to 646 s each on 16 vCPUs (AMD EPYC, Intel Xeon)."]}